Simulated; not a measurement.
{"formula": "C3H9AlCl3P", "space_group": "P2_1/m", "property": "band gap", "method": {"name": "HSE06, without phonons or spin–orbit coupling, but for the values that name the coupling", "program": "dft", "known_error": "In our tests on crystals of molecules or rare-gas atoms, HSE06's gap was 2 to 4.6 eV narrower than our G₀W₀'s and 3.8 narrower than one measured band gap, though 0.3 above one edge of absorption."}, "notes": ["HSE06's band edges were sought on its k-mesh, at points where the ground state's bands lie at or near their edges, and where its own levels pointed to a narrower gap. So a place that symmetry doesn't fix is usually taken from those bands, and is only rough.", "Coordinates of k are in the reciprocal axes of the conventional cell."], "values": {"band_gap_eV": 6.79, "gap_type": "indirect", "valence_top_at": "near k = (0, 0.36, 0.5)", "conduction_bottom_at": "near k = (0.33, 0, 0)", "least_direct_gap_eV": 7.16, "least_direct_gap_at": "near k = (0.43, 0, −0.27)", "band_gap_with_spin_orbit_eV": 6.78}, "structure": {"cell": {"a": 6.304, "b": 10.091, "c": 7.616, "beta": 113.31}, "sites": [["Al", "2e", 0.0873, 0.25, 0.0733], ["C", "2e", 0.7654, 0.25, 0.5761], ["C", "4f", 0.2011, 0.1072, 0.7021], ["P", "2e", 0.0599, 0.25, 0.7505], ["H", "2e", 0.7622, 0.25, 0.4318], ["H", "4f", 0.1201, 0.0167, 0.7237], ["H", "4f", 0.1905, 0.1114, 0.5555], ["H", "4f", 0.3236, 0.662, 0.405], ["H", "4f", 0.3819, 0.1066, 0.8013], ["Cl", "2e", 0.7485, 0.25, 0.0738], ["Cl", "4f", 0.2736, 0.0757, 0.2086]], "relaxed_in": "r²SCAN+rVV10", "starting_structure": "a calculated one from the Materials Project"}, "ground_state": {"method": "r²SCAN+rVV10", "program": "dft", "energy_above_hull_meV_per_atom": 0, "band_gap_eV": 5.96, "magnetic_order": "none"}, "notes_on_the_results": {"notes": ["The gap with spin–orbit coupling is HSE06's, less the 0.01 eV that the coupling takes from the gap in r²SCAN on this structure."]}, "run_times": {"this_property": ["HSE06 single point with band energies (34 atoms, 12 k-points, bands at 9 k-points): 18 s on 16 vCPUs (AMD EPYC).", "r²SCAN single point (34 atoms, 24 k-points): 11 s on 4 vCPUs (AMD EPYC).", "r²SCAN single point (34 atoms, 108 k-points): 10 s on 16 vCPUs (AMD EPYC).", "r²SCAN single point with band energies, 3 runs (34 atoms, 24 k-points): from 6 s (bands at 11 k-points) to 18 s (bands at 73 k-points) on 16 vCPUs, summing to 36 s.", "r²SCAN+SOC single point with band energies (34 atoms, 24 k-points, with a search for the band edges over many further k-points): 13 s on 16 vCPUs (AMD EPYC).", "Together these used 21 vCPU-minutes.", "Of these, the runs added for a study of the band edges with spin–orbit coupling (methods run: r²SCAN, r²SCAN+SOC) used 16 vCPU-minutes.", "A calculation may also rest on runs that weren't added for it."]}}